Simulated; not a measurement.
{"property": "the formation energy and dipole of a step, from a vicinal face", "crystal": "CoSi₂, in the fluorite structure", "terrace": "(111)", "step": "the open step along [11-2]", "vicinal_face": "(597)", "PBEsol_sizes_ang": {"terraces' width": 13.15, "step's period": 6.51, "step's height": 3.07}, "series": ["The open step along [11-2] on CoSi₂(111), by the terraces' width", "The open step along [11-2] between (111) terraces, on the (597) faces of fluorite crystals, by the crystal"], "method": "Plane-wave PAW DFT in VASP 6.6.1, in r²SCAN+rVV10, PBEsol, RPBE and LDA, with the datasets Si and Co (made for PBE), a cutoff of 400 eV and 0.3 eV of first-order Methfessel–Paxton smearing, from which the energies are extrapolated to none. In rVV10, b is 11.95. PBEsol relaxed the atoms, keeping their symmetry, until no force passed 0.010 eV/Å, with rough real-space projectors and 9 k-points in the whole zone. Each method's energy is a single point on that structure, stretched to the method's own bulk lattice, on 46 k-points in PBEsol and as dense a mesh in the others. Each slab's energy includes a small correction for the truncation of its Ewald sum. The runs have no spin. There is no spin–orbit, zero-point or thermal term. No reconstruction was tried, though some real faces and edges have one.", "definitions": "A vicinal face is a regular staircase of terraces and steps, each one layer high. The step's energy is the face's energy less that of its terraces, for each period or length of step, so it includes the steps' interaction at this spacing. The terraces' part is read from a straight line through the energies of relaxed flat slabs of 3 to 8 layers, whose single points have 867 k-points, at as many Co atoms for the area projected on the terrace. That fit, and the mean that gives the terrace's work function, weight the thicker slabs more. A layer is the three atomic planes Si–Co–Si, and the terrace ends in a whole one. The edge can end at different rows of atoms, and 3 such endings are given, from the lowest in PBEsol up. Each is the one that lacks fewest neighbours for its composition, of those in which each of the layer's planes ends in a whole row. Compositions that are off by 1.5 atoms or more in each period weren't tried, nor edges with a singly bonded atom. No edge with partly filled rows or swapped atoms was tried. An edge with more or less Si has an energy that depends on the chemical potentials. It's given midway between the limits that the pure elements set at 0 K, and at each limit, though other compounds may narrow that range. The dipole is the fall in the work function from the flat terrace's, times the face's area for each period of step and the vacuum's permittivity, and is positive with its positive end outward. Each slab was cut from the bulk crystal with a centre of inversion, so that its two faces are alike, and no atom is held. Lengths are in Å, and atoms are listed from the outermost in. Neighbours are those within 2.76 Å as cut. An atom's move and the mean change in its distances to them are from the slab as cut. Its d centre is the mean energy of its filled d states, relative to the Fermi level.", "known_errors": "This method missed our check against 13 measured step energies, some of which are free energies at high temperature. r²SCAN+rVV10's median error was 17% (PBEsol 11%, LDA 14%, RPBE 41%), within our mark of 20%, but only 61% of clearly different pairs came in the right order, where we asked for 80%. Its eight values on Cu, Ag, Pt and Pb were all within 20%, and two on TiN(100) within 31%. On Nb(110) it was five times the measured value, whose surface probably held oxygen. Its dipoles were 28% under the measured one on Cu(111), and 76% under on Pt(111). In PBEsol tests, steps' energies on Cu(111), Cu(100), Ru(0001), Mo(110) and Ir(111) stayed within ±1.5% in slabs 16 to 24 Å thick. Al's were up to 17% higher at 18 Å than at 24 Å with a denser k-mesh and wider smearing, and their dipoles were up to 3.5 times as large, or of the other sign. From 24 to 36 Å, four of Al's then stayed within ±3%, though their dipoles still moved by 10 to 28%. One on Ir(110) varied by ±9% from 18 to 30 Å, one on Pb(100) by ±10% from 18 to 24 Å, and one on Pb(111) by ±13% from 18 to 36 Å. On wide terraces of Cu and Ag, a k-mesh 1.7 times as dense each way moved them by 1 to 3%. Relaxing in each method moved those on Cu, Ru, Mo and TiN(100) by at most 0.5%. None of 13 steps found a lower structure when shaken in a cell twice as long.", "endings": [{"ending": "the first, in which the atom with fewest neighbours is Si, with 5, and each period has 1 more Si atom than the crystal and its terraces would have", "step_energy_meV_per_period": {"r²SCAN+rVV10": 1366, "PBEsol": 1340, "RPBE": 1206, "LDA": 1409}, "step_energy_meV_per_ang": {"r²SCAN+rVV10": 210.1, "PBEsol": 206.0, "RPBE": 182.9, "LDA": 217.5}, "agreement": "The methods agree on its sign, and their range is 15% of their mean.", "step_energy_at_the_Co-rich_limit_meV_per_period": {"r²SCAN+rVV10": 1690, "PBEsol": 1778, "RPBE": 1524, "LDA": 1870}, "step_energy_at_the_Si-rich_limit_meV_per_period": {"r²SCAN+rVV10": 1042, "PBEsol": 903, "RPBE": 888, "LDA": 947}, "changes_in_PBEsol's_energy_per_period_in_numerical_checks": {"a slab about 13 Å thick in place of 18": "-83 meV (6%)", "a k-mesh about 1.25 times as coarse each way": "-2 meV (0%)", "the two flat slabs of the nearest thicknesses in place of the line through all": "-12 meV (1%)"}, "trial_with_spin": "In r²SCAN+rVV10, on the relaxation's k-mesh and begun with 1 μB on each transition-metal atom, the thinner slab kept no moment over 0.05 μB.", "vicinal_face's_surface_energy_J_per_m2": {"r²SCAN+rVV10": 2.154, "PBEsol": 1.95, "RPBE": 1.527, "LDA": 2.034}, "vicinal_face's_work_function_eV": {"r²SCAN+rVV10": 5.15, "PBEsol": 5.02, "RPBE": 4.88, "LDA": 5.16}, "step_dipole_debye_per_period": {"r²SCAN+rVV10": 0.328, "PBEsol": 0.259, "RPBE": 0.249, "LDA": 0.249}, "change_in_PBEsol's_dipole_on_the_thinner_slab": "+0.079 debye (30%)", "in_PBEsol": {"missing_neighbours_per_period_beyond_the_terraces'": 4.0, "fall_in_the_step's_energy_by_relaxation_meV_per_period": 152, "slab": {"face": "(597)", "atoms": {"Si": 82, "Co": 40}, "thickness_in_the_terrace's_layers": 5.7, "cell_ang": [[6.508, 0.0, 0.0], [1.085, 13.503, 0.0], [0.0, 0.0, 30.1]], "upper_face's_atoms_that_lack_neighbours": ["Si at 4.80 8.50 23.91; 5 neighbours; moved by -0.08 +0.01 -0.21; bonds -3.4%", "Si at 1.64 6.68 23.55; 6 neighbours; moved by +0.02 +0.02 -0.14; bonds -1.8%", "Co at 2.66 8.72 23.30; 6 neighbours; moved by -0.05 +0.05 -0.07; bonds -1.6%; d centre -2.08 eV", "Si at 4.89 4.88 23.17; 6 neighbours; moved by +0.01 +0.04 -0.09; bonds -1.4%", "Co at 5.96 6.89 22.96; 7 neighbours; moved by -0.01 +0.05 +0.01; bonds -0.5%; d centre -2.22 eV", "Si at 3.70 10.64 22.94; 6 neighbours; moved by -0.10 -0.04 -0.11; bonds -2.4%", "Si at 1.63 3.03 22.74; 6 neighbours; moved by +0.00 +0.02 -0.10; bonds -1.8%", "Si at 7.02 8.90 22.61; 8 neighbours; moved by -0.03 +0.06 -0.02; bonds -0.7%", "Co at 2.72 5.00 22.51; 7 neighbours; moved by +0.01 -0.01 -0.01; bonds -0.8%; d centre -2.17 eV", "Si at 4.89 1.20 22.32; 6 neighbours; moved by +0.01 +0.02 -0.09; bonds -1.9%", "Co at 5.97 3.18 22.11; 7 neighbours; moved by +0.00 +0.00 +0.02; bonds -0.6%; d centre -2.15 eV", "Si at 2.71 12.85 21.98; 7 neighbours; moved by +0.00 +0.00 +0.00; bonds -0.6%", "Co at 2.71 1.31 21.71; 7 neighbours; moved by +0.00 -0.04 +0.05; bonds -0.4%; d centre -2.14 eV", "Si at 5.98 11.02 21.61; 8 neighbours; moved by +0.02 +0.00 +0.05; bonds +0.2%", "Co at 7.06 12.98 21.29; 7 neighbours; moved by +0.01 -0.05 +0.06; bonds -0.2%; d centre -2.14 eV"]}}}, {"ending": "the second, in which the atom with fewest neighbours is Si, with 5, and each period has no excess of either element", "step_energy_meV_per_period": {"r²SCAN+rVV10": 1812, "PBEsol": 1821, "RPBE": 1480, "LDA": 1928}, "step_energy_meV_per_ang": {"r²SCAN+rVV10": 278.8, "PBEsol": 279.8, "RPBE": 224.4, "LDA": 297.8}, "agreement": "The methods agree on its sign, and their range is 25% of their mean.", "changes_in_PBEsol's_energy_per_period_in_numerical_checks": {"a slab about 13 Å thick in place of 18": "-76 meV (4%)", "a k-mesh about 1.25 times as coarse each way": "-1 meV (0%)", "the two flat slabs of the nearest thicknesses in place of the line through all": "-39 meV (2%)"}, "trial_with_spin": "In r²SCAN+rVV10, on the relaxation's k-mesh and begun with 1 μB on each transition-metal atom, the thinner slab kept no moment over 0.05 μB.", "vicinal_face's_surface_energy_J_per_m2": {"r²SCAN+rVV10": 2.236, "PBEsol": 2.037, "RPBE": 1.575, "LDA": 2.129}, "vicinal_face's_work_function_eV": {"r²SCAN+rVV10": 5.06, "PBEsol": 4.95, "RPBE": 4.79, "LDA": 5.11}, "step_dipole_debye_per_period": {"r²SCAN+rVV10": 0.536, "PBEsol": 0.415, "RPBE": 0.464, "LDA": 0.362}, "change_in_PBEsol's_dipole_on_the_thinner_slab": "+0.086 debye (21%)", "in_PBEsol": {"missing_neighbours_per_period_beyond_the_terraces'": 4.0, "fall_in_the_step's_energy_by_relaxation_meV_per_period": 140, "slab": {"face": "(597)", "atoms": {"Si": 82, "Co": 41}, "thickness_in_the_terrace's_layers": 5.9, "cell_ang": [[6.508, 0.0, 0.0], [1.085, 13.503, 0.0], [0.0, 0.0, 29.7]], "upper_face's_atoms_that_lack_neighbours": ["Si at 3.20 7.58 23.53; 6 neighbours; moved by -0.06 +0.00 -0.18; bonds -2.7%", "Co at 4.32 9.58 23.33; 5 neighbours; moved by -0.02 -0.01 -0.05; bonds -1.7%; d centre -1.84 eV", "Si at 6.50 5.75 23.13; 6 neighbours; moved by -0.01 +0.00 -0.15; bonds -1.9%", "Si at 5.38 11.50 22.98; 5 neighbours; moved by -0.04 -0.08 -0.09; bonds -2.0%", "Co at 1.02 7.82 22.94; 6 neighbours; moved by -0.07 +0.07 -0.02; bonds -0.4%; d centre -1.96 eV", "Si at 3.25 3.93 22.74; 6 neighbours; moved by +0.00 +0.01 -0.11; bonds -1.7%", "Si at 2.21 9.73 22.58; 7 neighbours; moved by +0.04 -0.02 -0.06; bonds -1.8%", "Co at 4.32 5.93 22.52; 7 neighbours; moved by -0.02 +0.00 -0.01; bonds -0.5%; d centre -2.20 eV", "Si at 6.52 2.11 22.31; 6 neighbours; moved by +0.01 +0.02 -0.11; bonds -2.0%", "Si at 5.38 7.96 22.17; 9 neighbours; moved by -0.04 +0.03 -0.04; bonds -1.0%", "Co at 1.10 4.09 22.11; 7 neighbours; moved by +0.01 -0.01 +0.00; bonds -0.8%; d centre -2.23 eV", "Si at 3.26 0.25 21.99; 7 neighbours; moved by +0.00 -0.01 -0.01; bonds -0.3%", "Co at 4.34 2.22 21.72; 7 neighbours; moved by +0.00 -0.05 +0.04; bonds -0.4%; d centre -2.15 eV", "Si at 1.11 11.94 21.64; 8 neighbours; moved by +0.03 +0.00 +0.07; bonds +0.4%", "Co at 1.09 0.38 21.30; 7 neighbours; moved by +0.01 -0.05 +0.05; bonds -0.3%; d centre -2.17 eV"]}}}, {"ending": "the third, in which the atom with fewest neighbours is Co, with 4, and each period has 1 fewer Si atom than the crystal and its terraces would have", "step_energy_meV_per_period": {"r²SCAN+rVV10": 2244, "PBEsol": 2212, "RPBE": 1698, "LDA": 2354}, "step_energy_meV_per_ang": {"r²SCAN+rVV10": 345.2, "PBEsol": 340.0, "RPBE": 257.5, "LDA": 363.6}, "agreement": "The methods agree on its sign, and their range is 31% of their mean.", "step_energy_at_the_Co-rich_limit_meV_per_period": {"r²SCAN+rVV10": 1920, "PBEsol": 1775, "RPBE": 1380, "LDA": 1892}, "step_energy_at_the_Si-rich_limit_meV_per_period": {"r²SCAN+rVV10": 2568, "PBEsol": 2650, "RPBE": 2016, "LDA": 2816}, "changes_in_PBEsol's_energy_per_period_in_numerical_checks": {"a slab about 13 Å thick in place of 18": "-78 meV (4%)", "a k-mesh about 1.25 times as coarse each way": "-1 meV (0%)", "the two flat slabs of the nearest thicknesses in place of the line through all": "-67 meV (3%)"}, "trial_with_spin": "In r²SCAN+rVV10, on the relaxation's k-mesh and begun with 1 μB on each transition-metal atom, the thinner slab kept up to 0.13 μB on an atom, and changed in energy by +0 meV for each period of step, with its terrace and all that lies beneath.", "vicinal_face's_surface_energy_J_per_m2": {"r²SCAN+rVV10": 2.314, "PBEsol": 2.109, "RPBE": 1.614, "LDA": 2.208}, "vicinal_face's_work_function_eV": {"r²SCAN+rVV10": 4.92, "PBEsol": 4.82, "RPBE": 4.66, "LDA": 4.99}, "step_dipole_debye_per_period": {"r²SCAN+rVV10": 0.861, "PBEsol": 0.732, "RPBE": 0.792, "LDA": 0.659}, "change_in_PBEsol's_dipole_on_the_thinner_slab": "+0.097 debye (13%)", "in_PBEsol": {"missing_neighbours_per_period_beyond_the_terraces'": 4.0, "fall_in_the_step's_energy_by_relaxation_meV_per_period": 170, "slab": {"face": "(597)", "atoms": {"Co": 42, "Si": 82}, "thickness_in_the_terrace's_layers": 6.0, "cell_ang": [[6.508, 0.0, 0.0], [1.085, 13.503, 0.0], [0.0, 0.0, 30.1]], "upper_face's_atoms_that_lack_neighbours": ["Si at 4.88 8.59 23.88; 6 neighbours; moved by -0.01 +0.10 -0.24; bonds -3.4%", "Co at 5.97 10.53 23.63; 4 neighbours; moved by +0.00 +0.03 -0.16; bonds -2.8%; d centre -1.56 eV", "Si at 1.63 6.71 23.54; 6 neighbours; moved by +0.00 +0.04 -0.16; bonds -2.1%", "Co at 2.68 8.75 23.31; 6 neighbours; moved by -0.03 +0.09 -0.07; bonds -0.8%; d centre -1.99 eV", "Si at 4.88 4.87 23.18; 6 neighbours; moved by +0.00 +0.03 -0.09; bonds -1.5%", "Si at 3.82 10.69 22.98; 7 neighbours; moved by +0.02 +0.01 -0.08; bonds -1.7%", "Co at 5.96 6.87 22.94; 7 neighbours; moved by -0.01 +0.03 -0.01; bonds -0.4%; d centre -2.19 eV", "Si at 1.63 3.04 22.75; 6 neighbours; moved by +0.00 +0.03 -0.09; bonds -1.8%", "Si at 7.05 8.88 22.57; 9 neighbours; moved by +0.00 +0.04 -0.06; bonds -1.2%", "Co at 2.72 5.02 22.54; 7 neighbours; moved by +0.01 +0.01 +0.02; bonds -0.7%; d centre -2.18 eV", "Si at 4.88 1.20 22.33; 6 neighbours; moved by +0.00 +0.02 -0.08; bonds -1.9%", "Co at 5.96 3.18 22.12; 7 neighbours; moved by +0.00 +0.00 +0.03; bonds -0.6%; d centre -2.16 eV", "Si at 2.73 12.85 21.97; 7 neighbours; moved by +0.02 +0.00 -0.02; bonds -0.6%", "Co at 2.70 1.33 21.70; 7 neighbours; moved by -0.01 -0.02 +0.04; bonds -0.5%; d centre -2.14 eV", "Si at 5.98 11.02 21.48; 9 neighbours; moved by +0.01 +0.00 -0.08; bonds -1.2%", "Co at 7.06 12.99 21.32; 7 neighbours; moved by +0.01 -0.03 +0.08; bonds +0.0%; d centre -2.13 eV"]}}}], "terrace's_surface_energy_J_per_m2": {"r²SCAN+rVV10": 1.955, "PBEsol": 1.751, "RPBE": 1.348, "LDA": 1.822}, "terrace's_work_function_eV": {"r²SCAN+rVV10": 5.29, "PBEsol": 5.13, "RPBE": 4.99, "LDA": 5.27}, "crystal's_formation_energy_eV_per_formula_unit": {"r²SCAN+rVV10": -1.3, "PBEsol": -1.75, "RPBE": -1.27, "LDA": -1.85}, "bulk_lattices_ang": {"r²SCAN+rVV10": {"a": 5.307}, "PBEsol": {"a": 5.313}, "RPBE": {"a": 5.385}, "LDA": {"a": 5.287}}, "doubts": ["Some of these results are doubtful; see the notes after them."], "notes_on_the_results": {"doubts": ["Of the first ending: The thinner slab moves PBEsol's dipole of 0.259 debye by 0.079, so the dipoles are only rough."]}, "run_times": ["r²SCAN+rVV10 fit of a bulk lattice, in VASP, 3 runs (2 to 3 atoms): 133 to 2,502 s each on 16 vCPUs (AMD EPYC, Intel Xeon).", "PBEsol fit of a bulk lattice, in VASP, 3 runs (2 to 3 atoms): 43 to 775 s each on 16 vCPUs (AMD EPYC).", "RPBE fit of a bulk lattice, in VASP, 3 runs (2 to 3 atoms): 58 to 839 s each on 16 vCPUs (AMD EPYC).", "LDA fit of a bulk lattice, in VASP, 3 runs (2 to 3 atoms): 46 to 757 s each on 16 vCPUs (AMD EPYC).", "PBEsol relaxation of a slab, in VASP, which ended unfinished (122 atoms): 7,262 s on 32 vCPUs (AMD EPYC).", "PBEsol relaxation of a slab, in VASP, 6 runs (88 to 124 atoms): 1,040 to 4,449 s each on 32 vCPUs (AMD EPYC, Intel Xeon).", "r²SCAN+rVV10 single point of a slab, in VASP, 7 runs (88 to 124 atoms): 647 to 22,241 s each on 32 vCPUs (AMD EPYC, Intel Xeon).", "PBEsol relaxation of a slab, in VASP, 6 runs (9 to 24 atoms): 141 to 1,016 s each on 16 vCPUs (AMD EPYC, Intel Xeon).", "r²SCAN+rVV10 single point of a slab, in VASP, 7 runs (9 to 24 atoms): 230 to 1,472 s each on 16 vCPUs (AMD EPYC, Intel Xeon).", "PBEsol single point of a slab, in VASP, 9 runs (88 to 124 atoms): 4,105 to 18,127 s each on 32 vCPUs (AMD EPYC).", "PBEsol single point of a slab, in VASP, 6 runs (9 to 24 atoms): 120 to 585 s each on 16 vCPUs (AMD EPYC, Intel Xeon).", "RPBE single point of a slab, in VASP, 3 runs (122 to 124 atoms): 7,236 to 10,102 s each on 32 vCPUs (AMD EPYC, Intel Xeon).", "RPBE single point of a slab, in VASP, 6 runs (9 to 24 atoms): 90 to 521 s each on 16 vCPUs (AMD EPYC, Intel Xeon).", "LDA single point of a slab, in VASP, 3 runs (122 to 124 atoms): 6,098 to 9,191 s each on 32 vCPUs (AMD EPYC, Intel Xeon).", "LDA single point of a slab, in VASP, 6 runs (9 to 24 atoms): 70 to 552 s each on 16 vCPUs (AMD EPYC, Intel Xeon)."]}